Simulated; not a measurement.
{"series": "X–H + H′₂ → X–H′ + HH′ (X is the site's own atom), at the dangling bond that H154 leaves in a stack of Si₃N₄ on the polar faces of Al₀.₂₅Ga₀.₇₅N, and in stacks of the same bonding, by the channel's share of Al", "what_changes": "the channel's share of Al", "about": "These values are gathered from the members' own records, and the series may have further members that aren't given here. A pair of members is compared in the methods that have both. The methods disagree on it if two put it in opposite orders, each by more than any stated margin, and it's otherwise too close to tell if one is within that margin. Signs are counted likewise. A percentage is null where the mean size is within the margin. Agreement between methods doesn't show that they're right.", "quantities": [{"quantity": "the barrier from the start, in eV", "methods_and_checks": ["Plane-wave PAW DFT, with waves that fade out about a cutoff of 510 eV and end at 561, the one k-point (¼, ¼, ¼) and 0.01 eV of Gaussian smearing. A learned potential proposed each route, and r²SCAN and HSE06 each relaxed its ends and its elastic band, unless a member's note says otherwise. The other hybrids are single points on HSE06's path, and the other functionals on r²SCAN's. Each member has its own lowest route, so the partner atoms can differ, as well as what the series changes. A route has a start and an end. Each is this route's own local minimum, with the reactants or the products side by side, and their lowest form can lie well under it. Against 10 measured activation energies of H₂'s reaction with dangling bonds and of the H's loss, with zero-point terms, HSE06 was 0.35 eV off on average (16% of their size). That missed our marks, but beat predicting no change between like cases. The others' mean misses were: HISS 0.36 eV (17%), r²SCAN 0.39 eV (18%). At the Si and Ge of a channel, its barriers counted from H₂ in the gas were on average 0.33 eV too low (21%), and its energies to free an H atom 0.48 eV too high (18%). Some of the measured barriers count from H₂ dissolved in the oxide, which could move that first error by 0.1 eV (6%) either way. Those are all in Si, SiGe, SiC or SiO₂, and no other material's, passivant's or step's energy was checked."], "members": [{"member": "0%: a dangling bond on N, backed by two Si and one Ga, with GaN", "note": "In HSE06 and r²SCAN the program warned that an end may lie above its minimum, which would make the barrier from it too low. In HSE06 the path passes a well of at least 0.98 eV, so it is more than one step, and only one of its tops was climbed. In HSE06 the path dips at least 0.94 eV under its end on that side of the top, so the barrier from that dip is higher. In r²SCAN the path passes a well of at least 0.63 eV, so it is more than one step, and only one of its tops was climbed. In r²SCAN the path dips at least 0.63 eV under its end on that side of the top, so the barrier from that dip is higher.", "HSE06": 1.23, "HISS": 1.28, "r²SCAN": 1.16, "r²SCAN+rVV10": 1.17, "RPBE": 1.24}, {"member": "25%: a dangling bond on N, backed by two Si and one Al, with Al₀.₂₅Ga₀.₇₅N", "note": "In HSE06 and r²SCAN the program warned that an end may lie above its minimum, which would make the barrier from it too low. In HSE06 the path passes a well of at least 0.67 eV, so it is more than one step, and only one of its tops was climbed. In HSE06 the path dips at least 0.58 eV under its end on that side of the top, so the barrier from that dip is higher. In r²SCAN the path passes a well of at least 0.28 eV, so it is more than one step, and only one of its tops was climbed. In r²SCAN the path dips at least 0.15 eV under its end on that side of the top, so the barrier from that dip is higher.", "HSE06": 1.25, "HISS": 1.32, "r²SCAN": 1.21, "r²SCAN+rVV10": 1.21, "RPBE": 1.25}], "agreement": {"margin": 0.05, "all methods": {"on_each_member's_sign": {"agree": 2, "disagree": 0}, "on_each_pair's_order": {"agree": 0, "disagree": 0, "too_close_to_tell": 1}}, "HISS against HSE06": {"on_each_member's_sign": {"agree": 2, "disagree": 0}, "on_each_pair's_order": {"agree": 0, "disagree": 0, "too_close_to_tell": 1}, "mean_difference": 0.06, "mean_absolute_difference_as_percent_of_the_mean_size": 4.8, "mean_absolute_difference_in_changes_between_members_as_percent_of_their_mean_size": null}, "r²SCAN against HSE06": {"on_each_member's_sign": {"agree": 2, "disagree": 0}, "on_each_pair's_order": {"agree": 0, "disagree": 0, "too_close_to_tell": 1}, "mean_difference": -0.055, "mean_absolute_difference_as_percent_of_the_mean_size": 4.4, "mean_absolute_difference_in_changes_between_members_as_percent_of_their_mean_size": null}, "r²SCAN+rVV10 against HSE06": {"on_each_member's_sign": {"agree": 2, "disagree": 0}, "on_each_pair's_order": {"agree": 0, "disagree": 0, "too_close_to_tell": 1}, "mean_difference": -0.05, "mean_absolute_difference_as_percent_of_the_mean_size": 4.0, "mean_absolute_difference_in_changes_between_members_as_percent_of_their_mean_size": null}, "RPBE against HSE06": {"on_each_member's_sign": {"agree": 2, "disagree": 0}, "on_each_pair's_order": {"agree": 0, "disagree": 0, "too_close_to_tell": 1}, "mean_difference": 0.005, "mean_absolute_difference_as_percent_of_the_mean_size": 0.4, "mean_absolute_difference_in_changes_between_members_as_percent_of_their_mean_size": null}}}, {"quantity": "the reverse barrier, in eV", "methods_and_checks": ["Plane-wave PAW DFT, with waves that fade out about a cutoff of 510 eV and end at 561, the one k-point (¼, ¼, ¼) and 0.01 eV of Gaussian smearing. A learned potential proposed each route, and r²SCAN and HSE06 each relaxed its ends and its elastic band, unless a member's note says otherwise. The other hybrids are single points on HSE06's path, and the other functionals on r²SCAN's. Each member has its own lowest route, so the partner atoms can differ, as well as what the series changes. A route has a start and an end. Each is this route's own local minimum, with the reactants or the products side by side, and their lowest form can lie well under it. Against 10 measured activation energies of H₂'s reaction with dangling bonds and of the H's loss, with zero-point terms, HSE06 was 0.35 eV off on average (16% of their size). That missed our marks, but beat predicting no change between like cases. The others' mean misses were: HISS 0.36 eV (17%), r²SCAN 0.39 eV (18%). At the Si and Ge of a channel, its barriers counted from H₂ in the gas were on average 0.33 eV too low (21%), and its energies to free an H atom 0.48 eV too high (18%). Some of the measured barriers count from H₂ dissolved in the oxide, which could move that first error by 0.1 eV (6%) either way. Those are all in Si, SiGe, SiC or SiO₂, and no other material's, passivant's or step's energy was checked."], "members": [{"member": "0%: a dangling bond on N, backed by two Si and one Ga, with GaN", "note": "In HSE06 and r²SCAN the program warned that an end may lie above its minimum, which would make the barrier from it too low. In HSE06 the path passes a well of at least 0.98 eV, so it is more than one step, and only one of its tops was climbed. In HSE06 the path dips at least 0.94 eV under its end on that side of the top, so the barrier from that dip is higher. In r²SCAN the path passes a well of at least 0.63 eV, so it is more than one step, and only one of its tops was climbed. In r²SCAN the path dips at least 0.63 eV under its end on that side of the top, so the barrier from that dip is higher.", "HSE06": 1.23, "HISS": 1.28, "r²SCAN": 1.16, "r²SCAN+rVV10": 1.17, "RPBE": 1.23}, {"member": "25%: a dangling bond on N, backed by two Si and one Al, with Al₀.₂₅Ga₀.₇₅N", "note": "In HSE06 and r²SCAN the program warned that an end may lie above its minimum, which would make the barrier from it too low. In HSE06 the path passes a well of at least 0.67 eV, so it is more than one step, and only one of its tops was climbed. In HSE06 the path dips at least 0.58 eV under its end on that side of the top, so the barrier from that dip is higher. In r²SCAN the path passes a well of at least 0.28 eV, so it is more than one step, and only one of its tops was climbed. In r²SCAN the path dips at least 0.15 eV under its end on that side of the top, so the barrier from that dip is higher.", "HSE06": 1.25, "HISS": 1.31, "r²SCAN": 1.21, "r²SCAN+rVV10": 1.21, "RPBE": 1.25}], "agreement": {"margin": 0.05, "all methods": {"on_each_member's_sign": {"agree": 2, "disagree": 0}, "on_each_pair's_order": {"agree": 0, "disagree": 0, "too_close_to_tell": 1}}, "HISS against HSE06": {"on_each_member's_sign": {"agree": 2, "disagree": 0}, "on_each_pair's_order": {"agree": 0, "disagree": 0, "too_close_to_tell": 1}, "mean_difference": 0.055, "mean_absolute_difference_as_percent_of_the_mean_size": 4.4, "mean_absolute_difference_in_changes_between_members_as_percent_of_their_mean_size": null}, "r²SCAN against HSE06": {"on_each_member's_sign": {"agree": 2, "disagree": 0}, "on_each_pair's_order": {"agree": 0, "disagree": 0, "too_close_to_tell": 1}, "mean_difference": -0.055, "mean_absolute_difference_as_percent_of_the_mean_size": 4.4, "mean_absolute_difference_in_changes_between_members_as_percent_of_their_mean_size": null}, "r²SCAN+rVV10 against HSE06": {"on_each_member's_sign": {"agree": 2, "disagree": 0}, "on_each_pair's_order": {"agree": 0, "disagree": 0, "too_close_to_tell": 1}, "mean_difference": -0.05, "mean_absolute_difference_as_percent_of_the_mean_size": 4.0, "mean_absolute_difference_in_changes_between_members_as_percent_of_their_mean_size": null}, "RPBE against HSE06": {"on_each_member's_sign": {"agree": 2, "disagree": 0}, "on_each_pair's_order": {"agree": 0, "disagree": 0, "too_close_to_tell": 1}, "mean_difference": 0.0, "mean_absolute_difference_as_percent_of_the_mean_size": 0.0, "mean_absolute_difference_in_changes_between_members_as_percent_of_their_mean_size": null}}}, {"quantity": "the reaction energy, in eV", "methods_and_checks": ["Plane-wave PAW DFT, with waves that fade out about a cutoff of 510 eV and end at 561, the one k-point (¼, ¼, ¼) and 0.01 eV of Gaussian smearing. A learned potential proposed each route, and r²SCAN and HSE06 each relaxed its ends and its elastic band, unless a member's note says otherwise. The other hybrids are single points on HSE06's path, and the other functionals on r²SCAN's. Each member has its own lowest route, so the partner atoms can differ, as well as what the series changes. A route has a start and an end. Each is this route's own local minimum, with the reactants or the products side by side, and their lowest form can lie well under it. Against 10 measured activation energies of H₂'s reaction with dangling bonds and of the H's loss, with zero-point terms, HSE06 was 0.35 eV off on average (16% of their size). That missed our marks, but beat predicting no change between like cases. The others' mean misses were: HISS 0.36 eV (17%), r²SCAN 0.39 eV (18%). At the Si and Ge of a channel, its barriers counted from H₂ in the gas were on average 0.33 eV too low (21%), and its energies to free an H atom 0.48 eV too high (18%). Some of the measured barriers count from H₂ dissolved in the oxide, which could move that first error by 0.1 eV (6%) either way. Those are all in Si, SiGe, SiC or SiO₂, and no other material's, passivant's or step's energy was checked."], "members": [{"member": "0%: a dangling bond on N, backed by two Si and one Ga, with GaN", "note": "In HSE06 and r²SCAN the program warned that an end may lie above its minimum, which would make the barrier from it too low. In HSE06 the path passes a well of at least 0.98 eV, so it is more than one step, and only one of its tops was climbed. In HSE06 the path dips at least 0.94 eV under its end on that side of the top, so the barrier from that dip is higher. In r²SCAN the path passes a well of at least 0.63 eV, so it is more than one step, and only one of its tops was climbed. In r²SCAN the path dips at least 0.63 eV under its end on that side of the top, so the barrier from that dip is higher.", "HSE06": 0.0, "HISS": 0.0, "r²SCAN": 0.0, "r²SCAN+rVV10": 0.0, "RPBE": 0.0}, {"member": "25%: a dangling bond on N, backed by two Si and one Al, with Al₀.₂₅Ga₀.₇₅N", "note": "In HSE06 and r²SCAN the program warned that an end may lie above its minimum, which would make the barrier from it too low. In HSE06 the path passes a well of at least 0.67 eV, so it is more than one step, and only one of its tops was climbed. In HSE06 the path dips at least 0.58 eV under its end on that side of the top, so the barrier from that dip is higher. In r²SCAN the path passes a well of at least 0.28 eV, so it is more than one step, and only one of its tops was climbed. In r²SCAN the path dips at least 0.15 eV under its end on that side of the top, so the barrier from that dip is higher.", "HSE06": 0.0, "HISS": 0.0, "r²SCAN": 0.0, "r²SCAN+rVV10": 0.0, "RPBE": 0.0}], "agreement": {"margin": 0.05, "all methods": {"on_each_member's_sign": {"agree": 0, "disagree": 0, "too_close_to_tell": 2}, "on_each_pair's_order": {"agree": 0, "disagree": 0, "too_close_to_tell": 1}}, "HISS against HSE06": {"on_each_member's_sign": {"agree": 0, "disagree": 0, "too_close_to_tell": 2}, "on_each_pair's_order": {"agree": 0, "disagree": 0, "too_close_to_tell": 1}, "mean_difference": 0.0, "mean_absolute_difference_as_percent_of_the_mean_size": null, "mean_absolute_difference_in_changes_between_members_as_percent_of_their_mean_size": null}, "r²SCAN against HSE06": {"on_each_member's_sign": {"agree": 0, "disagree": 0, "too_close_to_tell": 2}, "on_each_pair's_order": {"agree": 0, "disagree": 0, "too_close_to_tell": 1}, "mean_difference": 0.0, "mean_absolute_difference_as_percent_of_the_mean_size": null, "mean_absolute_difference_in_changes_between_members_as_percent_of_their_mean_size": null}, "r²SCAN+rVV10 against HSE06": {"on_each_member's_sign": {"agree": 0, "disagree": 0, "too_close_to_tell": 2}, "on_each_pair's_order": {"agree": 0, "disagree": 0, "too_close_to_tell": 1}, "mean_difference": 0.0, "mean_absolute_difference_as_percent_of_the_mean_size": null, "mean_absolute_difference_in_changes_between_members_as_percent_of_their_mean_size": null}, "RPBE against HSE06": {"on_each_member's_sign": {"agree": 0, "disagree": 0, "too_close_to_tell": 2}, "on_each_pair's_order": {"agree": 0, "disagree": 0, "too_close_to_tell": 1}, "mean_difference": 0.0, "mean_absolute_difference_as_percent_of_the_mean_size": null, "mean_absolute_difference_in_changes_between_members_as_percent_of_their_mean_size": null}}}, {"quantity": "the top's height over the separated reactants, with the site neutral, any molecule in the gas and any carrier at the band edge of the material that each member names, in eV", "methods_and_checks": ["Plane-wave PAW DFT, with waves that fade out about a cutoff of 510 eV and end at 561, the one k-point (¼, ¼, ¼) and 0.01 eV of Gaussian smearing. A learned potential proposed each route, and r²SCAN and HSE06 each relaxed its ends and its elastic band, unless a member's note says otherwise. The other hybrids are single points on HSE06's path, and the other functionals on r²SCAN's. Each member has its own lowest route, so the partner atoms can differ, as well as what the series changes. A route has a start and an end. Each is this route's own local minimum, with the reactants or the products side by side, and their lowest form can lie well under it. Against 10 measured activation energies of H₂'s reaction with dangling bonds and of the H's loss, with zero-point terms, HSE06 was 0.35 eV off on average (16% of their size). That missed our marks, but beat predicting no change between like cases. The others' mean misses were: HISS 0.36 eV (17%), r²SCAN 0.39 eV (18%). At the Si and Ge of a channel, its barriers counted from H₂ in the gas were on average 0.33 eV too low (21%), and its energies to free an H atom 0.48 eV too high (18%). Some of the measured barriers count from H₂ dissolved in the oxide, which could move that first error by 0.1 eV (6%) either way. Those are all in Si, SiGe, SiC or SiO₂, and no other material's, passivant's or step's energy was checked."], "members": [{"member": "0%: a dangling bond on N, backed by two Si and one Ga, with GaN", "note": "In HSE06 and r²SCAN the program warned that an end may lie above its minimum, which would make the barrier from it too low. In HSE06 the path passes a well of at least 0.98 eV, so it is more than one step, and only one of its tops was climbed. In HSE06 the path dips at least 0.94 eV under its end on that side of the top, so the barrier from that dip is higher. In r²SCAN the path passes a well of at least 0.63 eV, so it is more than one step, and only one of its tops was climbed. In r²SCAN the path dips at least 0.63 eV under its end on that side of the top, so the barrier from that dip is higher.", "HSE06": 2.47, "HISS": 2.55, "r²SCAN": 2.36, "r²SCAN+rVV10": 2.25, "RPBE": 2.76}, {"member": "25%: a dangling bond on N, backed by two Si and one Al, with Al₀.₂₅Ga₀.₇₅N", "note": "In HSE06 and r²SCAN the program warned that an end may lie above its minimum, which would make the barrier from it too low. In HSE06 the path passes a well of at least 0.67 eV, so it is more than one step, and only one of its tops was climbed. In HSE06 the path dips at least 0.58 eV under its end on that side of the top, so the barrier from that dip is higher. In r²SCAN the path passes a well of at least 0.28 eV, so it is more than one step, and only one of its tops was climbed. In r²SCAN the path dips at least 0.15 eV under its end on that side of the top, so the barrier from that dip is higher.", "HSE06": 2.51, "HISS": 2.6, "r²SCAN": 2.43, "r²SCAN+rVV10": 2.32, "RPBE": 2.79}], "agreement": {"margin": 0.05, "all methods": {"on_each_member's_sign": {"agree": 2, "disagree": 0}, "on_each_pair's_order": {"agree": 0, "disagree": 0, "too_close_to_tell": 1}}, "HISS against HSE06": {"on_each_member's_sign": {"agree": 2, "disagree": 0}, "on_each_pair's_order": {"agree": 0, "disagree": 0, "too_close_to_tell": 1}, "mean_difference": 0.085, "mean_absolute_difference_as_percent_of_the_mean_size": 3.4, "mean_absolute_difference_in_changes_between_members_as_percent_of_their_mean_size": null}, "r²SCAN against HSE06": {"on_each_member's_sign": {"agree": 2, "disagree": 0}, "on_each_pair's_order": {"agree": 0, "disagree": 0, "too_close_to_tell": 1}, "mean_difference": -0.095, "mean_absolute_difference_as_percent_of_the_mean_size": 3.8, "mean_absolute_difference_in_changes_between_members_as_percent_of_their_mean_size": null}, "r²SCAN+rVV10 against HSE06": {"on_each_member's_sign": {"agree": 2, "disagree": 0}, "on_each_pair's_order": {"agree": 0, "disagree": 0, "too_close_to_tell": 1}, "mean_difference": -0.205, "mean_absolute_difference_as_percent_of_the_mean_size": 8.2, "mean_absolute_difference_in_changes_between_members_as_percent_of_their_mean_size": null}, "RPBE against HSE06": {"on_each_member's_sign": {"agree": 2, "disagree": 0}, "on_each_pair's_order": {"agree": 0, "disagree": 0, "too_close_to_tell": 1}, "mean_difference": 0.285, "mean_absolute_difference_as_percent_of_the_mean_size": 11.4, "mean_absolute_difference_in_changes_between_members_as_percent_of_their_mean_size": null}}}]}